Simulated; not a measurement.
{"formula": "Ho3Pt", "space_group": "Pnma", "property": "magnetic ground state among collinear orders", "method": {"name": "r²SCAN", "program": "our DFT code", "known_error": "On metals with no moment on V to Ni or in an f shell in our tests, it told rightly whether a magnet has a net moment or is an antiferromagnet in 4 of 7, gave moments to 7 of 18 that have no magnetic order, and made weak magnets' moments several times too large. Its competing phases and elements may have used one too. Put on one zero, their energies agreed within 0.13 meV per atom in nine of ten, but about one magnetic run in fifty ended in another state."}, "notes": ["The moments are spins alone, and a site's is that within a sphere whose radius is about 0.4 of its atom's shortest bond.", "A label such as Ho1 counts that element's sites, in the structure's order.", "The values with spin–orbit coupling rest on a further run, with no atom moved and the spins started along c. All the others leave it out. That run, and the one without it on the same k-points, are VASP's in r²SCAN, since our DFT code can't add it with our PAW files that hold 4f electrons in the core. VASP's hold them there too.", "The polarisation is averaged over about 0.1 eV.", "Ho is calculated as trivalent, with its 4f electrons held in the core, so their moment and levels are left out. Its PAW file is pslibrary's, regenerated with an added f projector that was set by agreement with VASP.", "The ground state's values with spin–orbit coupling are our DFT code's without it, plus the changes that VASP finds in r²SCAN, since our DFT code can't add it with our PAW files that hold 4f electrons in the core."], "caution": "Some of these results are doubtful; see the notes after them.", "values": {"magnetic_order_without_4f_moments": "ferromagnetic", "kind_of_order_is_decided_in_this_method": false, "net_moment_without_4f_moments_μB_per_formula_unit": 0.45, "magnetisation_without_4f_moments_T": 0.048, "site_moments_without_4f_moments_μB": {"Ho1": 0.04, "Ho2": 0.04}, "spin_polarisation_at_fermi_level_percent_without_4f_moments": 16, "with_spin_orbit": {"net_spin_moment_without_4f_moments_μB_per_formula_unit": 0.48}, "without_it_on_the_same_k_points": {"net_spin_moment_without_4f_moments_μB_per_formula_unit": 0.46}, "list_of_orders": [{"order": "parallel spins", "energy_meV_per_magnetic_atom": 0}, {"order": "no moments", "energy_meV_per_magnetic_atom": 5.3}]}, "structure": {"cell": {"a": 6.99, "b": 9.566, "c": 6.412}, "sites": [["Ho", "4c", 0.0271, 0.25, 0.1336], ["Ho", "8d", 0.1754, 0.0622, 0.6802], ["Pt", "4c", 0.3846, 0.25, 0.9482]], "relaxed_in": "r²SCAN", "starting_structure": "a calculated one from the Materials Project"}, "ground_state": {"method": "r²SCAN", "program": "our DFT code", "energy_above_hull_meV_per_atom": 3}, "notes_on_the_results": {"notes": ["By their coarse meshes of k-points, the list's energies can be several meV off.", "Its only moments lie outside the 4f shells of Ho. The real crystal's order would be set by the 4f moments, which are left out.", "The magnetic order is undecided, since the lowest states are too close to rank with confidence. One of them has no moments, and the values are for another. DFT often gives a metal weak moments, outside its 4f shells, that the real one lacks, so this one's may not be real. In the real crystal, ordered 4f spins can induce such weak moments, and set their order.", "This is the lowest state found from 11 collinear starts. The list's distances and energies, per Ho or Pt atom, are from rougher runs with fewer k-points, on the structure relaxed from parallel spins. With the two compared states relaxed and with the full k-points, the best other state lies 3.5 meV per Ho or Pt atom higher.", "Its lanthanide's own metal may have a lower magnetic order or stacking than we have counted, which could raise the energy above the hull slightly."]}}